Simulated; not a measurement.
{"formula": "BaRh2SnGe", "space_group": "I4mm", "property": "band gap", "method": {"name": "HSE06, without phonons or spin–orbit coupling", "program": "dft", "known_error": "In our tests HSE06 closed several narrow gaps, of up to 0.3 eV, and an optical one of 0.75 eV. A zero can also be false where the real crystal has a lower symmetry."}, "structure": {"cell": {"a": 4.306, "c": 12.368}, "sites": [["Ba", "2a", 0, 0, 0], ["Rh", "4b", 0, 0.5, 0.2309], ["Sn", "2a", 0, 0, 0.3499], ["Ge", "2a", 0, 0, 0.6402]], "relaxed_in": "r²SCAN", "starting_structure": "a calculated one from the Open Quantum Materials Database"}, "values": {"band_gap_eV": 0.0, "band_gap_with_spin_orbit_eV": null}, "ground_state": {"method": "r²SCAN", "program": "dft", "energy_above_hull_meV_per_atom": 6, "band_gap_eV": 0.0, "band_gap_with_spin_orbit_eV": 0.0, "magnetic_order": "none"}, "notes_on_the_results": {"notes": ["HSE06 with spin–orbit coupling wasn't run, since so plain a metal would have no gap with it either."]}, "run_times": {"this_property": ["HSE06 single point with band energies (5 atoms, 147 k-points, bands at 7 k-points): 96 s on 16 vCPUs (AMD EPYC)."]}}